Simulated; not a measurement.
{"formula": "Ti5NbCo6", "space_group": "Immm", "property": "electric field gradients and quadrupole couplings", "method": {"name": "r²SCAN", "program": "dft", "known_error": "In our tests on 74 crystals, none a known magnet or with a U, 83 quadrupole couplings lay typically 10% from the measured ones, but small ones can be far off, and in four salts with nearly degenerate d orbitals Fe's Mössbauer splittings were mostly 1.6 to 3 times too large."}, "notes": ["The gradients are for atoms at rest. Vzz is the tensor's principal value of largest size. A coupling is the size of eQVzz/h, for the isotope's tabulated quadrupole moment Q (Stone, IAEA, INDC(NDS)-0833, 2021). A site's number counts its element's sites in the structure's order.", "The gradients are those of the magnetic state, whose order, uneven filling of the orbitals or slight distortion can give a site a gradient or an asymmetry that the structure's symmetry forbids. Where it makes a site's atoms differ, the largest is given. An NQR line leaves out the hyperfine field of that order, which would split it.", "The remaining notes are on the crystal's structure and ground state.", "r²SCAN puts the magnetic metals Cr, Fe and Co too low in energy beside many of their compounds, so one that has been made can seem unstable, most of all where that element is among its competing phases.", "r²SCAN can give a metal moments that are too large, or that the real one lacks, and can choose the wrong order."], "caution": "Some of these results are doubtful; see the notes after them.", "structure": {"cell": {"a": 4.242, "b": 6.022, "c": 12.732}, "sites": [["Ti", "2a", 0, 0, 0], ["Ti", "4i", 0, 0, 0.3337], ["Ti", "4j", 0.5, 0, 0.1673], ["Nb", "2d", 0.5, 0, 0.5], ["Co", "4h", 0, 0.2575, 0.5], ["Co", "8l", 0, 0.2467, 0.1686]], "relaxed_in": "r²SCAN", "starting_structure": "a calculated one from the Alexandria database"}, "values": {"sites": {"Ti1": {"Vzz_1e21_V_per_m2": -1.11, "asymmetry": 0.43, "isotope": "49Ti", "quadrupole_coupling_size_MHz": 6.64, "highest_NQR_line_MHz": 1.4}, "Ti2": {"Vzz_1e21_V_per_m2": 0.63, "asymmetry": 0.38, "isotope": "49Ti", "quadrupole_coupling_size_MHz": 3.74, "highest_NQR_line_MHz": 0.79}, "Ti3": {"Vzz_1e21_V_per_m2": -0.08, "asymmetry": 0.08, "isotope": "49Ti", "quadrupole_coupling_size_MHz": 0.472, "highest_NQR_line_MHz": 0.101}, "Nb": {"Vzz_1e21_V_per_m2": -0.67, "asymmetry": 0.17, "Vzz_axis": "along c", "isotope": "93Nb", "quadrupole_coupling_size_MHz": 5.21, "highest_NQR_line_MHz": 0.867}, "Co1": {"Vzz_1e21_V_per_m2": 0.4, "asymmetry": 0.26, "isotope": "59Co", "quadrupole_coupling_size_MHz": 4.08, "highest_NQR_line_MHz": 0.867}, "Co2": {"Vzz_1e21_V_per_m2": -0.46, "asymmetry": 0.93, "isotope": "59Co", "quadrupole_coupling_size_MHz": 4.66, "highest_NQR_line_MHz": 0.906}}}, "ground_state": {"method": "r²SCAN", "program": "dft", "energy_above_hull_meV_per_atom": 11, "magnetic_order": "ferromagnetic"}, "notes_on_the_results": {"notes": ["At Nb, a coarser mesh of k-points changes the gradient by 7%.", "By Löwdin's projections, Nb's d orbitals hold 4.61 electrons, and dxy + dx²−y² − (dxz + dyz)/2 − dz² is −0.03, with z along the axis of Vzz. These counts move charge from anions to cations, so they compare only between sites with like neighbours, and to about 0.03 electron. A positive imbalance makes Vzz more positive, but uneven p orbitals, which aren't counted, often outweigh it.", "At Ti1, Ti2, Ti3, Co1 and Co2, a coarser mesh of k-points may change the gradient by up to a quarter, or by 0.04 × 10²¹ V/m² where it is small.", "Where the asymmetry is near 1, Vzz's sign and axis say little."]}, "run_times": {"this_property": ["r²SCAN single point with electric field gradients, 2 runs (12 atoms, spin-polarised): 26 s (540 k-points) and 70 s (1,125 k-points) on 16 vCPUs (AMD EPYC).", "r²SCAN single point (12 atoms, 540 k-points, spin-polarised): 37 s on 16 vCPUs (Intel Xeon).", "Together these used 35 vCPU-minutes."]}}